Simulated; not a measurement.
{"formula": "Y3HgCd3Ga2", "space_group": "P-62m", "property": "orbital make-up of the electronic states", "method": {"name": "r²SCAN, with Löwdin's projections of the states", "program": "our DFT code", "known_error": "In our tests on 61 crystals, our DFT code and VASP agreed within 0.05 eV on a centre and 1 point on a share nine times in ten, but another choice of orbitals often changes a share by 10 to 60% of itself, and typically moves a centre by 0.1 eV, or by 0.3 for an early metal's d and 0.7 for a metal's p."}, "notes": ["Our DFT code projects the states on free atoms' orbitals, made orthogonal by Löwdin's method, and our own script averages over energy, so counts and shares are approximate.", "A shell's centre is the mean energy of the middle 80% of its filled states, over all its element's atoms, and its marks are the means around their 10% and 90% points. Its count includes its share of the bonds, so a formally empty shell has one too.", "In our tests against measurement (in arXiv:1505.05245 and arXiv:2007.11150), r²SCAN put the d states of Zn and Cd 1.6 to 3.2 eV too high.", "Energies are from the Fermi level, and states are counted down to −17 eV. A shell may have gaps between its marks, so its centre is a mean and needn't be a level. Weight in a distant band can pull a mark far out, and the centre too.", "Densities of states are of both spins, and are converged to about 5%, except beside narrow peaks and in dips. Those at the Fermi level are averaged over about 0.1 eV, so beside a steep edge they take in its tail.", "The rest of the states lies in shells that aren't named, such as most elements' outer s, or in no orbital, as between the atoms. Most metals' empty p shells aren't projected on, so their neighbours' counts and shares take in part of that weight.", "The d shell of Y is wide enough to take in part of the neighbours' states, so its weight in the filled states and at the Fermi level can be too high.", "These states are calculated without spin–orbit coupling, which would split Hg 5d."], "structure": {"cell": {"a": 7.298, "c": 4.43}, "sites": [["Y", "3f", 0.4239, 0, 0], ["Hg", "1a", 0, 0, 0], ["Cd", "3g", 0.7442, 0, 0.5], ["Ga", "2d", "1/3", "2/3", 0.5]], "relaxed_in": "r²SCAN", "starting_structure": "a calculated one from the Open Quantum Materials Database"}, "values": {"filled_shells": {"Y 4d": {"electrons_per_atom": 2.3, "centre_eV": -1.8, "lower_mark_eV": -6.1, "upper_mark_eV": -0.3}, "Hg 5d": {"electrons_per_atom": 9.9, "centre_eV": -7.78, "lower_mark_eV": -9.0, "upper_mark_eV": -7.4}, "Cd 4d": {"electrons_per_atom": 9.9, "centre_eV": -9.08, "lower_mark_eV": -9.4, "upper_mark_eV": -8.5}, "Ga 4s": {"electrons_per_atom": 1.3, "centre_eV": -6.23, "lower_mark_eV": -8.6, "upper_mark_eV": -3.0}, "Ga 4p": {"electrons_per_atom": 3.0, "centre_eV": -1.82, "lower_mark_eV": -4.9, "upper_mark_eV": -0.5}}, "states_at_the_fermi_level_per_eV_per_atom": 0.32, "mean_states_per_eV_per_atom_in_ranges_from_the_fermi_level": {"−1.5 to 0 eV": 0.66, "−0.3 to 0 eV": 0.42, "0 to 0.3 eV": 0.25, "0 to 1.5 eV": 0.36}, "shares_at_the_fermi_level_percent": {"Y 4d": 55, "Ga 4p": 20, "Cd 4d": 1, "the rest": 23}, "states_at_the_fermi_level_per_eV_per_atom_of_its_element": {"Y 4d": 0.53, "Hg 5d": 0.009, "Cd 4d": 0.009, "Ga 4s": 0.006, "Ga 4p": 0.28}}, "ground_state": {"method": "r²SCAN", "program": "our DFT code", "energy_above_hull_meV_per_atom": 0, "magnetic_order": "none"}, "notes_on_the_results": {"notes": ["Within 1.5 eV of the Fermi level the density of states, per eV and atom and averaged over about 0.1 eV, is highest (1.02) at −0.90 eV. It stays above half of that from −1.23 to −0.28 eV. Within 1.5 eV of the Fermi level it is lowest (0.18) at +0.35 eV."]}, "run_times": {"this_property": ["Our DFT code, r²SCAN single point with density of states (9 atoms, 288 k-points, 1,815-point k-mesh for the density of states): 42 s on 16 vCPUs (Intel Xeon)."]}}